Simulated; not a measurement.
{"formula": "Na3AsBr6", "space_group": "P2_1/c", "property": "Bader charges", "method": {"name": "r²SCAN+rVV10, with Bader's analysis of the density", "program": "our DFT code", "known_error": "In our tests on over 100 crystals, our DFT code's and VASP's mean charges of an element differed by 0.01 e in the median, and by about 0.3 e at most, in perchlorates, where our DFT code's match a calculation with all the electrons."}, "notes": ["A Bader charge is not an oxidation state: in a salt it's usually smaller, and in an alloy it also counts how the atoms share the space.", "Our own script averages the atoms' charges, and gives any maximum of the density on a bond between two like atoms of a non-metal or metalloid to those atoms.", "The remaining notes are on the crystal's structure and ground state.", "The gap of a halide in r²SCAN+rVV10 is typically 25 to 35% too narrow, by our tests."], "structure": {"cell": {"a": 6.944, "b": 7.539, "c": 12.434, "beta": 123.35}, "sites": [["Na", "2a", 0, 0, 0], ["Na", "4e", 0.2045, 0.0996, 0.7453], ["As", "2d", 0.5, 0, 0.5], ["Br", "4e", 0.1193, 0.1749, 0.4317], ["Br", "4e", 0.2661, 0.6975, 0.4272], ["Br", "4e", 0.4096, 0.0501, 0.2639]], "relaxed_in": "r²SCAN+rVV10", "starting_structure": "a calculated one from the Alexandria database"}, "values": {"mean_charges_e": {"Na": 0.88, "As": 1.09, "Br": -0.62}, "mean_basin_volumes_Å3": {"Na": 9.9, "As": 15.7, "Br": 37.8}}, "ground_state": {"method": "r²SCAN+rVV10", "program": "our DFT code", "energy_above_hull_meV_per_atom": 43, "magnetic_order": "none"}, "run_times": {"this_property": ["Our DFT code, r²SCAN+rVV10 single point with Bader charges (20 atoms, 72 k-points): 21 s on 16 vCPUs (Intel Xeon)."]}}